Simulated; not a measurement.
{"material": "amorphous AlSmO₃ on InAs", "family": "amorphous insulators on silicon, germanium and other cubic channels", "design": {"channel": "InAs", "host": "Sm", "guest": "Al", "share": 0.5, "nitrogen": 0}, "what": "one periodic stack of amorphous AlSmO₃ and InAs(001), with two interfaces", "formula": "Al32In48Sm32As40O108", "method": "A stack is periodic, with two abrupt interfaces on InAs(001), and has no native oxide, interlayer, hydrogen or fixed charge. Both of the channel's faces end in In. The insulator has just enough extra anions to take the electrons of the faces' cut bonds. The insulator was melted and quenched between the faces by the learned potential PET-MAD, with every mass set to 25 u, under restraints that keep the channel whole, its back bonds free of anions, the anions apart and the film unpolarised. Then r²SCAN relaxed it for up to about eight steps at one k-point, with the channel's inner planes held, and lined up the two sides by the potentials at their atoms. The insulator's edges are medians over 6 cells of the glass alone, which PET-MAD quenched and r²SCAN relaxed. They are from PBE0 with 1/ε∞ of exact exchange, in one snapshot of PET-MAD's zero-point and 300 K vibrations. The channel's edges are HSE06's at r²SCAN's lattice, with the valence edge raised as spin–orbit coupling raises r²SCAN's. The code is our DFT code, but for the channel's lattice and spin–orbit shift and the glass's ε∞, which are VASP's.", "check_against_measurements": {"summary": "This method failed its check, against internal photoemission from one group on 12 channels and photoemission from seven groups on silicon. Between channels, a change in the insulator's conduction edge over the channel's valence edge was 0.68 eV off (root mean square), where 0.5 was allowed and predicting no change gives 0.70. A change of insulator was 0.69 eV off for electrons, against 0.64, and 0.87 for holes, against 0.92. Without silica, both were about twice as far off as predicting no change. Against internal photoemission, the conduction edges of insulators other than silica lay 0.5 eV too low on silicon, on average, and 0.5 eV too high on germanium. Barriers for holes were 0.7 eV too high on average, and Al₂O₃'s and HfO₂'s on silicon 0.9 to 2.3 eV too high. Nine of the alloy channels weren't compared, SiGe among them. The channel's gap, which the barrier for electrons subtracts, is unchecked, as are the density, the permittivity and the bonds.", "properties": {}}, "known_limit": "Where our DFT code holds a lanthanide's 4f shell in the core, it uses pslibrary's PAW files with an added f projector. That projector was set by agreement with VASP, so a repeat in VASP isn't wholly independent.", "caveats": ["The potential feels no long-range field, and it sets where the ions near the interface end up, and so the interface's dipole. Melting eight pairs again in r²SCAN moved their mean barriers by up to 0.7 eV, and the standard errors leave that out.", "A stack has a gap if r²SCAN gives it over 0.3 eV at its one k-point. The others are averaged in, and the mean is unsound if they are the majority.", "The learned potential treated Sm as Y. DFT has Sm with its 4f shell in the core, so the edges leave out any 4f levels.", "By our own rule, a cell is partly crystallised if its cations' strongest Bragg peak is over half a perfect crystal's. Glassy ones have 0.15 to 0.4 of it, and some lie between.", "The hybrid's gaps of these glasses can miss those of real films by about 2 eV either way. Silica's is 9.9 eV against a measured 8.9 (Afanas'ev and Stesmans, 2000)."], "against_photoemission": "This very pair wasn't compared. In the check's Al₂O₃ on InAs, the insulator's conduction edge over the channel's valence edge is 0.26 eV above one group's measured value, and the barrier for holes is 0.80 eV above what follows from that group's gap of the insulator. This design may miss by another amount.", "this_stack": {"electron_barrier_ev": 3.581, "hole_barrier_ev": 2.411, "r2scan_gap_at_one_k_point_ev": 1.345}, "mean_of_all_stacks": {"electron_barrier_ev": 3.504, "hole_barrier_ev": 2.487, "percent_with_a_gap": 100.0}, "partly_crystallised": false, "strongest_bragg_peak_of_the_cations": 0.16, "mean_atom_of_the_channel_faces": {"bonds_to_insulator_anions": 2.438, "bonds_to_insulator_cations": 0.312, "bonds_along_the_face": 0.0, "share_with_under_four_bonds": 0.0}, "largest_force_left_ev_angstrom": 0.354, "quench_ps": 14.1, "structure_from_learned_potential": {"lattice_angstrom": [[12.219, 0.0, 0.0], [0.0, 12.219, 0.0], [0.0, 0.0, 32.469]], "sites_fractional": [["In", 0.9822, 0.0063, 0.4606], ["In", 0.2743, 0.2801, 0.4725], ["In", 0.027, 0.5223, 0.4624], ["In", 0.2584, 0.7547, 0.454], ["In", 0.4835, 0.9812, 0.4653], ["In", 0.775, 0.3402, 0.489], ["In", 0.4849, 0.4842, 0.4703], ["In", 0.8058, 0.782, 0.4728], ["As", 0.1362, 0.3754, 0.4204], ["As", 0.3759, 0.1328, 0.4255], ["As", 0.1254, 0.8892, 0.418], ["As", 0.3881, 0.6195, 0.4183], ["As", 0.635, 0.3795, 0.4286], ["As", 0.8609, 0.1529, 0.4271], ["As", 0.6433, 0.8774, 0.4282], ["As", 0.88, 0.6321, 0.4217], ["In", 0.0002, 0.2491, 0.3767], ["In", 0.2563, 0.0094, 0.3744], ["In", 0.0048, 0.7553, 0.3742], ["In", 0.2537, 0.5026, 0.3736], ["In", 0.5067, 0.2512, 0.3776], ["In", 0.758, 0.0115, 0.3777], ["In", 0.5126, 0.756, 0.3767], ["In", 0.7518, 0.5032, 0.3764], ["As", 0.125, 0.125, 0.3293], ["As", 0.375, 0.375, 0.3293], ["As", 0.125, 0.625, 0.3293], ["As", 0.375, 0.875, 0.3293], ["As", 0.625, 0.125, 0.3293], ["As", 0.875, 0.375, 0.3293], ["As", 0.625, 0.625, 0.3293], ["As", 0.875, 0.875, 0.3293], ["In", 0.0, 0.0, 0.2822], ["In", 0.25, 0.25, 0.2822], ["In", 0.0, 0.5, 0.2822], ["In", 0.25, 0.75, 0.2822], ["In", 0.5, 0.0, 0.2822], ["In", 0.75, 0.25, 0.2822], ["In", 0.5, 0.5, 0.2822], ["In", 0.75, 0.75, 0.2822], ["As", 0.125, 0.375, 0.2352], ["As", 0.375, 0.125, 0.2352], ["As", 0.125, 0.875, 0.2352], ["As", 0.375, 0.625, 0.2352], ["As", 0.625, 0.375, 0.2352], ["As", 0.875, 0.125, 0.2352], ["As", 0.625, 0.875, 0.2352], ["As", 0.875, 0.625, 0.2352], ["In", 0.0, 0.25, 0.1882], ["In", 0.25, 0.0, 0.1882], ["In", 0.0, 0.75, 0.1882], ["In", 0.25, 0.5, 0.1882], ["In", 0.5, 0.25, 0.1882], ["In", 0.75, 0.0, 0.1882], ["In", 0.5, 0.75, 0.1882], ["In", 0.75, 0.5, 0.1882], ["As", 0.125, 0.125, 0.1411], ["As", 0.375, 0.375, 0.1411], ["As", 0.125, 0.625, 0.1411], ["As", 0.375, 0.875, 0.1411], ["As", 0.625, 0.125, 0.1411], ["As", 0.875, 0.375, 0.1411], ["As", 0.625, 0.625, 0.1411], ["As", 0.875, 0.875, 0.1411], ["In", 0.9986, 0.9988, 0.0924], ["In", 0.2586, 0.2434, 0.0969], ["In", 0.9898, 0.5095, 0.0976], ["In", 0.2428, 0.7641, 0.0919], ["In", 0.5024, 0.9917, 0.0919], ["In", 0.7505, 0.2512, 0.094], ["In", 0.5006, 0.5015, 0.094], ["In", 0.7422, 0.7577, 0.0929], ["As", 0.1273, 0.3824, 0.059], ["As", 0.3716, 0.1197, 0.0462], ["As", 0.1169, 0.8808, 0.0396], ["As", 0.3852, 0.6425, 0.047], ["As", 0.6405, 0.3927, 0.0481], ["As", 0.8664, 0.1201, 0.0451], ["As", 0.6111, 0.8577, 0.0387], ["As", 0.8738, 0.6333, 0.0478], ["In", 0.0183, 0.2481, 0.0147], ["In", 0.2138, 0.0414, 0.9934], ["In", 0.0004, 0.7246, 0.991], ["In", 0.2323, 0.5267, 0.016], ["In", 0.5272, 0.24, 0.0135], ["In", 0.7227, 0.9938, 0.9935], ["In", 0.5098, 0.6956, 0.9803], ["In", 0.7716, 0.5207, 0.9904], ["O", 0.6471, 0.1502, 0.9783], ["O", 0.3353, 0.5633, 0.71], ["O", 0.2349, 0.4381, 0.96], ["Al", 0.2422, 0.994, 0.6072], ["O", 0.5111, 0.7862, 0.647], ["O", 0.6073, 0.6505, 0.8174], ["Sm", 0.3453, 0.4245, 0.7512], ["O", 0.8586, 0.9797, 0.952], ["Sm", 0.6771, 0.8041, 0.623], ["O", 0.0739, 0.899, 0.7561], ["O", 0.2371, 0.5463, 0.7899], ["O", 0.5095, 0.4932, 0.7743], ["O", 0.6311, 0.963, 0.9365], ["Sm", 0.2868, 0.2705, 0.9243], ["Al", 0.8218, 0.297, 0.7646], ["Al", 0.8429, 0.5306, 0.7315], ["O", 0.5361, 0.8889, 0.7901], ["O", 0.563, 0.488, 0.8741], ["Al", 0.1117, 0.5341, 0.7544], ["O", 0.9637, 0.7858, 0.5892], ["O", 0.3265, 0.4195, 0.8863], ["Al", 0.2547, 0.6939, 0.7851], ["Al", 0.1512, 0.62, 0.5343], ["O", 0.0853, 0.0911, 0.7897], ["Al", 0.7915, 0.985, 0.7252], ["Sm", 0.5116, 0.1132, 0.9215], ["O", 0.2436, 0.9578, 0.5535], ["O", 0.7261, 0.3909, 0.9504], ["Al", 0.9071, 0.6799, 0.5619], ["O", 0.3142, 0.0688, 0.9393], ["O", 0.9771, 0.3603, 0.5789], ["Al", 0.9115, 0.4674, 0.5515], ["O", 0.922, 0.2843, 0.8094], ["O", 0.0314, 0.2243, 0.6437], ["O", 0.3819, 0.3822, 0.503], ["Al", 0.6809, 0.1702, 0.8356], ["O", 0.9611, 0.7741, 0.6934], ["O", 0.0034, 0.5853, 0.5357], ["O", 0.5085, 0.725, 0.7376], ["O", 0.2749, 0.6274, 0.8904], ["Sm", 0.5884, 0.1998, 0.747], ["O", 0.9018, 0.0728, 0.7308], ["O", 0.9203, 0.1807, 0.9017], ["Al", 0.5571, 0.0239, 0.6861], ["O", 0.1533, 0.7564, 0.8196], ["O", 0.1674, 0.4207, 0.7268], ["Sm", 0.2394, 0.4818, 0.6602], ["O", 0.4442, 0.9594, 0.7095], ["O", 0.4318, 0.2186, 0.5865], ["O", 0.3529, 0.0288, 0.805], ["O", 0.8943, 0.5794, 0.95], ["O", 0.1442, 0.1502, 0.716], ["Sm", 0.9764, 0.7472, 0.7711], ["O", 0.2591, 0.5344, 0.5457], ["O", 0.9903, 0.7847, 0.9287], ["Sm", 0.5584, 0.4362, 0.9363], ["Sm", 0.0441, 0.4793, 0.9418], ["O", 0.5037, 0.7617, 0.9188], ["O", 0.8753, 0.7308, 0.8258], ["O", 0.461, 0.2833, 0.9552], ["Sm", 0.2004, 0.9357, 0.8053], ["O", 0.4046, 0.9963, 0.6044], ["O", 0.7893, 0.9273, 0.5957], ["O", 0.0406, 0.4697, 0.7995], ["Al", 0.2923, 0.3899, 0.5577], ["Sm", 0.4604, 0.6366, 0.8724], ["O", 0.1253, 0.6167, 0.9777], ["O", 0.1126, 0.9704, 0.9441], ["O", 0.1403, 0.1445, 0.8868], ["Al", 0.0745, 0.3469, 0.6187], ["O", 0.4129, 0.248, 0.7557], ["O", 0.6339, 0.1216, 0.5764], ["O", 0.7882, 0.6623, 0.7422], ["O", 0.3367, 0.6349, 0.6257], ["O", 0.1905, 0.2968, 0.5275], ["O", 0.812, 0.24, 0.538], ["O", 0.6906, 0.3427, 0.6128], ["Al", 0.37, 0.9058, 0.5377], ["O", 0.6319, 0.6373, 0.5872], ["Sm", 0.7114, 0.791, 0.8036], ["Al", 0.0415, 0.0367, 0.7378], ["O", 0.4149, 0.7969, 0.5695], ["O", 0.7727, 0.691, 0.6594], ["Sm", 0.9694, 0.6071, 0.6581], ["Al", 0.4154, 0.8584, 0.6196], ["O", 0.0611, 0.9841, 0.6837], ["O", 0.9528, 0.9616, 0.8765], ["O", 0.2312, 0.3224, 0.8047], ["O", 0.3009, 0.8249, 0.7566], ["O", 0.4692, 0.0133, 0.5285], ["O", 0.1054, 0.3513, 0.8983], ["Al", 0.2039, 0.0252, 0.9063], ["Sm", 0.9679, 0.119, 0.8404], ["O", 0.9583, 0.3195, 0.96], ["O", 0.0419, 0.07, 0.5152], ["O", 0.8123, 0.4475, 0.7744], ["Sm", 0.9388, 0.909, 0.6381], ["Al", 0.912, 0.4299, 0.8169], ["O", 0.692, 0.843, 0.8692], ["O", 0.3522, 0.3413, 0.679], ["Sm", 0.4347, 0.6036, 0.5685], ["Al", 0.4876, 0.9944, 0.821], ["O", 0.4036, 0.2008, 0.8802], ["Sm", 0.1476, 0.7485, 0.8862], ["Sm", 0.7905, 0.2359, 0.9441], ["Al", 0.1078, 0.1124, 0.6623], ["O", 0.1441, 0.6799, 0.7455], ["O", 0.1465, 0.6455, 0.481], ["O", 0.876, 0.5664, 0.5948], ["Al", 0.8137, 0.7702, 0.705], ["O", 0.8283, 0.4903, 0.8538], ["Al", 0.4455, 0.8568, 0.7481], ["Sm", 0.0894, 0.2809, 0.7612], ["Sm", 0.1807, 0.4625, 0.847], ["O", 0.9436, 0.3961, 0.499], ["O", 0.2699, 0.8561, 0.6348], ["O", 0.8149, 0.8626, 0.7539], ["O", 0.7671, 0.4768, 0.5336], ["O", 0.1722, 0.7375, 0.5641], ["Al", 0.6845, 0.5967, 0.5385], ["O", 0.5564, 0.1222, 0.8123], ["O", 0.659, 0.0406, 0.7254], ["O", 0.4298, 0.5645, 0.9436], ["Sm", 0.4936, 0.331, 0.631], ["Sm", 0.1581, 0.8159, 0.7014], ["Al", 0.4997, 0.6368, 0.7805], ["Sm", 0.7772, 0.9932, 0.8893], ["O", 0.0598, 0.4595, 0.6508], ["Sm", 0.8566, 0.2809, 0.6728], ["O", 0.1322, 0.1927, 0.9689], ["Al", 0.7141, 0.04, 0.611], ["O", 0.0851, 0.9896, 0.6056], ["O", 0.7904, 0.0783, 0.8293], ["O", 0.6101, 0.9787, 0.6394], ["O", 0.3889, 0.6823, 0.811], ["O", 0.2154, 0.9168, 0.8721], ["O", 0.4147, 0.4372, 0.586], ["Sm", 0.713, 0.517, 0.632], ["Sm", 0.0166, 0.2405, 0.5296], ["O", 0.6336, 0.5905, 0.9667], ["Sm", 0.8822, 0.6424, 0.8847], ["O", 0.4991, 0.9706, 0.8737], ["Sm", 0.0698, 0.9057, 0.547], ["Sm", 0.3565, 0.2028, 0.8184], ["O", 0.7333, 0.2699, 0.7218], ["O", 0.8283, 0.4728, 0.6816], ["Sm", 0.4671, 0.6348, 0.6794], ["Al", 0.4865, 0.0948, 0.5747], ["O", 0.3654, 0.8599, 0.4857], ["Al", 0.2261, 0.724, 0.6144], ["O", 0.9377, 0.3053, 0.7302], ["O", 0.7878, 0.7, 0.5299], ["O", 0.2418, 0.1, 0.6439], ["O", 0.0504, 0.5832, 0.8835], ["Sm", 0.6575, 0.4705, 0.8194], ["Al", 0.7345, 0.2306, 0.5835], ["Al", 0.5759, 0.8721, 0.9004], ["O", 0.8002, 0.1507, 0.6242], ["O", 0.9804, 0.5708, 0.7309], ["O", 0.9369, 0.8676, 0.4955], ["O", 0.6962, 0.2841, 0.8021], ["O", 0.5551, 0.4971, 0.6581], ["Al", 0.9811, 0.9309, 0.9286], ["O", 0.1352, 0.6822, 0.6527], ["O", 0.5583, 0.5856, 0.5132], ["Sm", 0.3382, 0.1719, 0.6957], ["O", 0.5145, 0.1642, 0.6819], ["Al", 0.3066, 0.519, 0.9246], ["Al", 0.0476, 0.2298, 0.9213], ["O", 0.7868, 0.9002, 0.6791], ["O", 0.6734, 0.1715, 0.8905], ["O", 0.2098, 0.3686, 0.6039]]}, "structure_after_r2scan": {"lattice_angstrom": [[12.219, 0.0, 0.0], [0.0, 12.219, 0.0], [0.0, 0.0, 32.469]], "sites_fractional": [["In", 0.9694, 0.0038, 0.4627], ["In", 0.2989, 0.3015, 0.4683], ["In", 0.0181, 0.5124, 0.4637], ["In", 0.2516, 0.7458, 0.4559], ["In", 0.4731, 0.9762, 0.4642], ["In", 0.7764, 0.3138, 0.4855], ["In", 0.4999, 0.4952, 0.4568], ["In", 0.788, 0.7741, 0.4731], ["As", 0.1355, 0.3731, 0.4215], ["As", 0.3762, 0.1334, 0.4239], ["As", 0.1213, 0.8875, 0.4217], ["As", 0.3797, 0.6245, 0.4132], ["As", 0.6425, 0.3687, 0.4237], ["As", 0.8566, 0.1497, 0.4257], ["As", 0.6361, 0.876, 0.4276], ["As", 0.876, 0.6284, 0.4227], ["In", 0.9997, 0.2474, 0.377], ["In", 0.2518, 0.0057, 0.3756], ["In", 0.0033, 0.7532, 0.3759], ["In", 0.2474, 0.4983, 0.3727], ["In", 0.5058, 0.2494, 0.376], ["In", 0.7539, 0.0075, 0.3771], ["In", 0.5109, 0.7578, 0.3753], ["In", 0.7532, 0.5027, 0.3754], ["As", 0.125, 0.125, 0.3293], ["As", 0.375, 0.375, 0.3293], ["As", 0.125, 0.625, 0.3293], ["As", 0.375, 0.875, 0.3293], ["As", 0.625, 0.125, 0.3293], ["As", 0.875, 0.375, 0.3293], ["As", 0.625, 0.625, 0.3293], ["As", 0.875, 0.875, 0.3293], ["In", 0.0, 0.0, 0.2822], ["In", 0.25, 0.25, 0.2822], ["In", 0.0, 0.5, 0.2822], ["In", 0.25, 0.75, 0.2822], ["In", 0.5, 0.0, 0.2822], ["In", 0.75, 0.25, 0.2822], ["In", 0.5, 0.5, 0.2822], ["In", 0.75, 0.75, 0.2822], ["As", 0.125, 0.375, 0.2352], ["As", 0.375, 0.125, 0.2352], ["As", 0.125, 0.875, 0.2352], ["As", 0.375, 0.625, 0.2352], ["As", 0.625, 0.375, 0.2352], ["As", 0.875, 0.125, 0.2352], ["As", 0.625, 0.875, 0.2352], ["As", 0.875, 0.625, 0.2352], ["In", 0.0, 0.25, 0.1882], ["In", 0.25, 0.0, 0.1882], ["In", 0.0, 0.75, 0.1882], ["In", 0.25, 0.5, 0.1882], ["In", 0.5, 0.25, 0.1882], ["In", 0.75, 0.0, 0.1882], ["In", 0.5, 0.75, 0.1882], ["In", 0.75, 0.5, 0.1882], ["As", 0.125, 0.125, 0.1411], ["As", 0.375, 0.375, 0.1411], ["As", 0.125, 0.625, 0.1411], ["As", 0.375, 0.875, 0.1411], ["As", 0.625, 0.125, 0.1411], ["As", 0.875, 0.375, 0.1411], ["As", 0.625, 0.625, 0.1411], ["As", 0.875, 0.875, 0.1411], ["In", 0.9999, 0.9971, 0.0928], ["In", 0.258, 0.2435, 0.0967], ["In", 0.9908, 0.5078, 0.0979], ["In", 0.2396, 0.766, 0.0926], ["In", 0.5026, 0.9908, 0.0928], ["In", 0.7532, 0.2485, 0.0946], ["In", 0.4996, 0.5009, 0.0948], ["In", 0.7406, 0.7588, 0.0945], ["As", 0.1214, 0.3766, 0.0584], ["As", 0.3651, 0.111, 0.0479], ["As", 0.1079, 0.871, 0.0402], ["As", 0.3778, 0.6379, 0.0492], ["As", 0.6356, 0.3856, 0.0501], ["As", 0.8636, 0.1133, 0.0464], ["As", 0.6036, 0.8494, 0.042], ["As", 0.8623, 0.6242, 0.0515], ["In", 0.0149, 0.2385, 0.0142], ["In", 0.2056, 0.0288, 0.9953], ["In", 0.9764, 0.7096, 0.992], ["In", 0.2215, 0.527, 0.0168], ["In", 0.5239, 0.2287, 0.0176], ["In", 0.717, 0.983, 0.997], ["In", 0.4964, 0.68, 0.9828], ["In", 0.7591, 0.5075, 0.9939], ["O", 0.6383, 0.1346, 0.9823], ["O", 0.3181, 0.5463, 0.7036], ["O", 0.2219, 0.4322, 0.9626], ["Al", 0.2299, 0.977, 0.6067], ["O", 0.4963, 0.7724, 0.6506], ["O", 0.5846, 0.6359, 0.8167], ["Sm", 0.3255, 0.4038, 0.7483], ["O", 0.8495, 0.9924, 0.9532], ["Sm", 0.6366, 0.7724, 0.6057], ["O", 0.0541, 0.8875, 0.7547], ["O", 0.2206, 0.5356, 0.7853], ["O", 0.4892, 0.482, 0.7715], ["O", 0.6238, 0.9369, 0.9418], ["Sm", 0.2811, 0.2613, 0.9283], ["Al", 0.8025, 0.2847, 0.7638], ["Al", 0.8286, 0.5166, 0.7283], ["O", 0.5167, 0.8775, 0.7908], ["O", 0.5553, 0.479, 0.8755], ["Al", 0.0966, 0.523, 0.7509], ["O", 0.9536, 0.7651, 0.5846], ["O", 0.3241, 0.4137, 0.8882], ["Al", 0.2346, 0.6824, 0.7833], ["Al", 0.1406, 0.5957, 0.5355], ["O", 0.0786, 0.0783, 0.791], ["Al", 0.7795, 0.9723, 0.7275], ["Sm", 0.5016, 0.0928, 0.9273], ["O", 0.244, 0.9366, 0.5532], ["O", 0.7229, 0.3761, 0.9533], ["Al", 0.8923, 0.6611, 0.5585], ["O", 0.3111, 0.0447, 0.943], ["O", 0.9474, 0.3374, 0.5802], ["Al", 0.8974, 0.4456, 0.5491], ["O", 0.904, 0.2763, 0.8084], ["O", 0.0027, 0.2073, 0.6468], ["O", 0.4009, 0.4109, 0.4975], ["Al", 0.6621, 0.1493, 0.8375], ["O", 0.942, 0.7628, 0.6879], ["O", 0.9901, 0.5692, 0.5323], ["O", 0.4892, 0.7138, 0.7391], ["O", 0.2527, 0.6139, 0.8937], ["Sm", 0.5671, 0.1802, 0.7505], ["O", 0.8822, 0.0608, 0.7453], ["O", 0.924, 0.1679, 0.8974], ["Al", 0.5453, 0.0033, 0.6875], ["O", 0.1342, 0.7374, 0.82], ["O", 0.1465, 0.4064, 0.7243], ["Sm", 0.2422, 0.4625, 0.6497], ["O", 0.4262, 0.9493, 0.7107], ["O", 0.3966, 0.2144, 0.5766], ["O", 0.3389, 0.009, 0.8089], ["O", 0.8795, 0.5754, 0.9553], ["O", 0.125, 0.1306, 0.7172], ["Sm", 0.9546, 0.7302, 0.7687], ["O", 0.2244, 0.4909, 0.5502], ["O", 0.963, 0.7843, 0.9341], ["Sm", 0.5496, 0.4205, 0.9381], ["Sm", 0.0304, 0.47, 0.943], ["O", 0.4769, 0.7507, 0.9242], ["O", 0.8528, 0.7191, 0.8259], ["O", 0.4532, 0.2679, 0.9607], ["Sm", 0.1821, 0.9197, 0.8069], ["O", 0.3857, 0.0039, 0.6067], ["O", 0.7518, 0.9085, 0.5893], ["O", 0.0216, 0.4658, 0.7978], ["Al", 0.2892, 0.3124, 0.5676], ["Sm", 0.4436, 0.6248, 0.8734], ["O", 0.1135, 0.616, 0.9792], ["O", 0.1016, 0.9644, 0.9449], ["O", 0.1571, 0.1369, 0.8881], ["Al", 0.0458, 0.3238, 0.6196], ["O", 0.3868, 0.2225, 0.7585], ["O", 0.6004, 0.1168, 0.5825], ["O", 0.7694, 0.6475, 0.7349], ["O", 0.3378, 0.618, 0.6187], ["O", 0.225, 0.2598, 0.5216], ["O", 0.7795, 0.2128, 0.5342], ["O", 0.687, 0.3168, 0.614], ["Al", 0.3731, 0.8917, 0.5377], ["O", 0.605, 0.5941, 0.5806], ["Sm", 0.6878, 0.7809, 0.8026], ["Al", 0.0226, 0.0246, 0.7391], ["O", 0.4461, 0.8099, 0.5727], ["O", 0.7475, 0.6881, 0.6518], ["Sm", 0.9611, 0.5962, 0.6533], ["Al", 0.4217, 0.869, 0.6234], ["O", 0.0208, 0.9806, 0.6833], ["O", 0.9426, 0.9446, 0.8773], ["O", 0.2126, 0.3192, 0.8055], ["O", 0.2832, 0.8132, 0.7565], ["O", 0.4571, 0.0097, 0.5267], ["O", 0.1009, 0.3413, 0.8984], ["Al", 0.2015, 0.01, 0.9084], ["Sm", 0.9371, 0.0984, 0.8337], ["O", 0.9539, 0.3016, 0.9594], ["O", 0.0378, 0.0586, 0.5165], ["O", 0.7959, 0.4363, 0.7722], ["Sm", 0.9107, 0.9007, 0.6314], ["Al", 0.8945, 0.4225, 0.8152], ["O", 0.6778, 0.7995, 0.8766], ["O", 0.3373, 0.3112, 0.6787], ["Sm", 0.4047, 0.5516, 0.5574], ["Al", 0.4728, 0.9792, 0.8242], ["O", 0.4042, 0.1912, 0.8835], ["Sm", 0.1209, 0.7385, 0.8896], ["Sm", 0.7893, 0.2136, 0.9441], ["Al", 0.0844, 0.1001, 0.6643], ["O", 0.1279, 0.6695, 0.7426], ["O", 0.1461, 0.6298, 0.4825], ["O", 0.8619, 0.5476, 0.5905], ["Al", 0.7924, 0.7614, 0.6987], ["O", 0.8085, 0.4767, 0.8526], ["Al", 0.4263, 0.8442, 0.7491], ["Sm", 0.0692, 0.2713, 0.7614], ["Sm", 0.1662, 0.4631, 0.8471], ["O", 0.9439, 0.374, 0.4997], ["O", 0.2717, 0.8443, 0.6334], ["O", 0.7981, 0.8437, 0.7514], ["O", 0.7583, 0.458, 0.5275], ["O", 0.1805, 0.7155, 0.5615], ["Al", 0.6723, 0.5748, 0.5328], ["O", 0.5364, 0.1077, 0.8161], ["O", 0.6435, 0.0208, 0.7271], ["O", 0.4168, 0.5512, 0.9477], ["Sm", 0.4898, 0.2975, 0.6356], ["Sm", 0.1393, 0.8082, 0.6972], ["Al", 0.4767, 0.6233, 0.7805], ["Sm", 0.7602, 0.9634, 0.8899], ["O", 0.0593, 0.4474, 0.6436], ["Sm", 0.8267, 0.2636, 0.6702], ["O", 0.1272, 0.1794, 0.9696], ["Al", 0.6821, 0.0174, 0.6109], ["O", 0.0776, 0.96, 0.6034], ["O", 0.7583, 0.0443, 0.8279], ["O", 0.5762, 0.954, 0.6383], ["O", 0.3664, 0.6686, 0.811], ["O", 0.2081, 0.9001, 0.8752], ["O", 0.3749, 0.4072, 0.5966], ["Sm", 0.6999, 0.4975, 0.6293], ["Sm", 0.0496, 0.2314, 0.5336], ["O", 0.6262, 0.5831, 0.9679], ["Sm", 0.8421, 0.633, 0.8865], ["O", 0.5023, 0.9493, 0.8756], ["Sm", 0.0689, 0.8795, 0.543], ["Sm", 0.3236, 0.186, 0.8243], ["O", 0.7078, 0.2615, 0.7227], ["O", 0.8195, 0.4587, 0.6788], ["Sm", 0.4648, 0.6141, 0.6792], ["Al", 0.459, 0.0902, 0.5717], ["O", 0.3676, 0.8449, 0.486], ["Al", 0.2311, 0.7124, 0.6127], ["O", 0.9138, 0.2908, 0.7284], ["O", 0.7694, 0.6866, 0.5299], ["O", 0.2151, 0.079, 0.6449], ["O", 0.021, 0.5742, 0.8847], ["Sm", 0.6374, 0.4524, 0.8171], ["Al", 0.7208, 0.206, 0.5821], ["Al", 0.5642, 0.848, 0.9059], ["O", 0.7816, 0.1178, 0.6217], ["O", 0.9653, 0.5579, 0.7278], ["O", 0.9193, 0.8613, 0.4933], ["O", 0.6845, 0.262, 0.8037], ["O", 0.5451, 0.4595, 0.6604], ["Al", 0.9686, 0.9301, 0.9309], ["O", 0.1322, 0.672, 0.6483], ["O", 0.5564, 0.5894, 0.5034], ["Sm", 0.3205, 0.1369, 0.6988], ["O", 0.5038, 0.1433, 0.6814], ["Al", 0.2951, 0.5088, 0.9269], ["Al", 0.0475, 0.2164, 0.9183], ["O", 0.7745, 0.9034, 0.6789], ["O", 0.6675, 0.1512, 0.892], ["O", 0.1694, 0.2943, 0.5969]]}, "definitions": "The barrier for holes is the channel's valence edge less the insulator's, and that for electrons is the insulator's conduction edge less the channel's. By our own rule, the glass's valence edge passes over one filled level for every 20 anions, which in oxides usually puts it 0.2 to 0.7 eV under the highest, and with nitrogen can put it further. Its conduction edge passes over up to as many empty levels that are spread over fewer than ten atoms.", "run_times": ["r²SCAN and HSE06 on the channel's crystal in our DFT code (8 atoms): 52 s on 16 vCPUs (AMD EPYC).", "melt, quench and vibrations of the glass with PET-MAD, 6 runs (105 atoms): 2,243 to 2,611 s each on 4 vCPUs (AMD EPYC).", "r²SCAN relaxation of the glass in our DFT code, 6 runs (105 atoms): 200 to 678 s each on 16 vCPUs (AMD EPYC, Intel Xeon).", "levels of the glass in our DFT code, once with HSE06 and twice with dielectric-dependent PBE0, 6 runs (105 atoms): 163 to 250 s each on 16 vCPUs (AMD EPYC).", "melt and quench of the insulator on the channel with PET-MAD, 10 runs (260 atoms): 699 to 1,397 s each on 16 vCPUs (AMD EPYC, Intel Xeon).", "r²SCAN relaxation of the stack in our DFT code, 10 runs (260 atoms): 432 to 1,750 s each on 16 vCPUs (AMD EPYC, Intel Xeon)."]}